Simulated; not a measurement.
{"title": "HBr splitting its H–Br bond, from starts over W and O, on bare monoclinic WO₃(001)", "sort": "an etchant's dissociation", "process": "chemical etching, by neutral molecules or atoms in a vacuum, with no ions, light or solvent", "equation": "the surface + HBr(g) → Br (on 1 W) + H (on 1 O)", "notation": "A star marks an atom that is bound to the rest of the solid, a dot a dangling bond, and (g) one molecule or atom in the gas.", "surface": "bare monoclinic WO₃(001).", "molecules": ["HBr, hydrogen bromide"], "series": [{"series": "A molecule parts over two of the surface's atoms (the proton's relay: none; the surface: bare monoclinic WO₃(001); the atoms to which its halves are drawn: W and O)", "what_changes": "the etchant", "here": "HBr"}, {"series": "A molecule parts over two of the surface's atoms (the etchant: HBr; the proton's relay: none; the atoms to which its halves are drawn: a cation and O)", "what_changes": "the surface and its site", "here": "bare monoclinic WO₃(001); W and O"}], "method": {"slab": "The slab was cut from the bulk crystal, with 4 layers of octahedra, of which the lowest 2 are held. Half of the outer W keep their upright O. Its back is bare and relaxed. For this record DFT relaxed all but the 64 held atoms of the slab's 128 (W₃₂O₉₆), in a periodic cell of 10.42 by 10.42 Å at 90° (1.08 nm²) that is 30 Å high.", "dft": "Plane-wave PAW DFT, with a cutoff of 540 eV (around which the plane waves fade out), a 2×2 mesh of k-points shifted from Γ by 0.5 and 0.5 of a step, Gaussian smearing of 0.01 eV and a dipole correction. Each gas is one molecule in a box, at the same cutoff. Structures were converged on r²SCAN+rVV10's own forces, to 0.03 eV/Å unless a doubt says otherwise, by our optimiser, in which a learned potential only chooses the next point. Each energy is then a single point with a search for lower electronic states, magnetic ones included. The values in HSE06-D3(BJ), rev-vdW-DF2 and RPBE are such single points on r²SCAN+rVV10's structures, and not those methods' own minima or saddles. RPBE has no dispersion term, so can put a state that dispersion binds, as it does a large adsorbed molecule, far too high.", "search": "Paths were searched with the potential PET-MAD (PET-MAD-S 1.6, learned from r²SCAN without spin), with D3(BJ) added. From 10 choices of reacting atoms it relaxed 112 poses with the bonds half made, tried to climb from 16 of them to saddles, and drove the bonds from 10 other starts, and found 20 paths, repeats included. The choices were of these sorts: over two atoms that aren't bonded; over two bonded atoms. 2 of the lowest paths were then tried in DFT. The record gives one that runs downhill from the gas if there is one, and otherwise the lowest, preferring those without side reactions. A lower path, or another reaction altogether, may exist. Any barrier between the gas and the path's start wasn't searched for in DFT. Beside those counts, a second search from 40 new starts, with another learned potential, offered DFT one further path.", "zero_point_terms": "They are harmonic, from the vibrations of 10 atoms at and around the reacting bonds, with all the others held.", "warnings": "The optimiser's points go through the program's interface for dynamics, which can warn of a trajectory's energy whenever the search jumps to an unrelated structure. A real change of electronic state at a given structure shows against its single point, and is then listed as a doubt."}, "known_errors": ["This sort of step hasn't been checked against measurements. Where 17 saddles from the same search were set against experiments, mostly for small molecules on silicon and metals, r²SCAN+rVV10's energy from the gas was off by 0.38 eV on average (70% of their mean size), and too low in 16.", "In a random 44 steps with a whole barrier, a harder search from another seed moved that by a mean 0.04 eV (3%), and lowered no highest saddle by over 0.05 eV, but in two it found only a barrier 0.3 or 0.5 eV (5 or 48%) higher. Of eight with a partial or stray path, it lowered one by 1.05 eV (75% of those barriers' mean). Of 11 with no barrier, it gave a saddle in one. ", "Energies are electronic ones, extrapolated to no smearing, with no zero-point, thermal or entropy terms and no spin–orbit coupling. They hold for this slab and coverage, and the slab's size wasn't varied for this case."], "doubts": ["The crystal's relaxed lattice is up to 2.5% from the measured one (Acta Cryst. B 25, 1420), and the slab's W planes lie 3 to 4% further apart than in that relaxed crystal."], "reacting_bonds": {"mechanism_searched": "The molecule's Br is drawn towards W, but may end elsewhere. Its H is drawn towards O, but may end elsewhere.", "site_and_mechanism": "over two atoms that aren't bonded", "bonds_to_break": ["Br129–H130"], "pairs_that_the_search_drew_together": ["W107–Br129", "O125–H130"]}, "outcome": "No saddle was found, and the barrier is unknown. It's probably small, as the path reached the product from a minimum with no clear hump.", "values": [{"quantity": "barrier", "definition": "No saddle was found, in r²SCAN+rVV10. The other methods didn't test that.", "eV": null}, {"quantity": "adsorption energy", "definition": "The energy of the path's start less that of the reactants apart. It's negative where the gas binds, before it reacts. Only places near the reacting sites were searched.", "eV": {"r²SCAN+rVV10": -0.63, "HSE06-D3(BJ)": -0.53, "rev-vdW-DF2": -0.52, "RPBE": 0.15}, "agreement": "The slab's 3 methods with dispersion agree on the sign, and span 0.11 eV, or 17% of r²SCAN+rVV10's value. RPBE, without dispersion, has the opposite sign to r²SCAN+rVV10.", "zero_point_term_to_add_eV": {"r²SCAN+rVV10": 0.03}}, {"quantity": "reaction energy", "definition": "The energy of the path's end less that of the reactants apart. It's negative where the step releases energy. The product is the minimum in which this path ends, and may not be the lowest.", "eV": {"r²SCAN+rVV10": -0.74, "HSE06-D3(BJ)": -0.45, "rev-vdW-DF2": -0.58, "RPBE": 0.23}, "agreement": "The slab's 3 methods with dispersion agree on the sign, and span 0.29 eV, or 39% of r²SCAN+rVV10's value. RPBE, without dispersion, has the opposite sign to r²SCAN+rVV10.", "zero_point_term_to_add_eV": {"r²SCAN+rVV10": 0.1}}], "notes": ["A separate search over sites and conformers found no product of this equation alone that lies more than 0.05 eV below this path's.", "DFT's first path began at -0.63 eV from the reactants apart in r²SCAN+rVV10, had no saddle, and left the barrier unknown. It then tried the proposed paths that have saddles. That gave a path whose saddles and end reach -0.74 eV, and whose end, which may be no minimum or may have reacted further, lies at -0.74 eV. It was less sound or not clearly better, so this record gives the first. The first's end lies at -0.74 eV.", "HSE06-D3(BJ)'s values are less sure, since the program warned of the surface before the step, the path's start and the path's end (dispersion reference change).", "D3's coefficients for W switch near these structures, by a step of about 0.15 eV for each such atom, so HSE06-D3(BJ)'s values, and any that build on them, are less sure."], "states": {"about": "All of these are r²SCAN+rVV10's, unless a key names another method. An atom's number is its place in the cell, and a bonded neighbour is any atom within about 1.3 times the sum of the covalent radii, which at a saddle can be a mere contact. Energies count from the surface before the step, with any arriving gas far away. Stiff vibrations are the harmonic ones above 1300 cm⁻¹, of the atoms around the reacting bonds alone. A slab's gap and edges are those of the whole thin slab at its k-points, surface states and underside included, so they aren't the material's own. Those points omit Γ, so they can overstate even the slab's gap, and serve only to compare states. Where a molecule has no bound empty level, its LUMO is a state of its box. The dipole is the whole cell's, and is positive where its positive end is on top.", "in_order": [{"state": "the surface before the step", "is": "a minimum", "bonded_neighbours_Å": {"W107": "O95 1.73, O101 1.85, O121 1.87, O105 1.90, O123 1.92", "O125": "W118 1.69"}, "bader_charges_e": {"W107": 3.13, "O125": -0.79}, "gap_eV": {"r²SCAN+rVV10": 2.05, "HSE06-D3(BJ)": 2.95}, "band_edges_from_the_vacuum_eV": {"r²SCAN+rVV10": {"highest_filled": -8.37, "lowest_empty": -6.32}, "HSE06-D3(BJ)": {"highest_filled": -9.12, "lowest_empty": -6.17}}, "dipole_e_Å": -0.01}, {"state": "the arriving gas", "is": "a molecule of HBr", "lengths_Å": {"Br129–H130": 1.42}, "stiff_vibrations_per_cm": [2637], "bonded_neighbours_Å": {"Br129": "H130 1.42", "H130": "Br129 1.42"}, "bader_charges_e": {"Br129": -0.13, "H130": 0.13}, "homo_lumo_gap_eV": {"r²SCAN+rVV10": 6.8, "HSE06-D3(BJ)": 7.31}}, {"state": "the path's start", "is": "a minimum", "energy_eV": -0.63, "lengths_Å": {"Br129–H130": 1.51, "W107–Br129": 2.96, "O125–H130": 1.5}, "stiff_vibrations_per_cm": [1604], "bonded_neighbours_Å": {"W107": "O95 1.74, O101 1.85, O121 1.88, O105 1.91, O123 1.93, Br129 2.96", "O125": "W118 1.72", "Br129": "H130 1.51, W107 2.96", "H130": "Br129 1.51"}, "bader_charges_e": {"W107": 3.12, "O125": -0.89, "Br129": -0.3, "H130": 0.35, "sum over the atoms from the gas": 0.05}, "gap_eV": {"r²SCAN+rVV10": 1.93, "HSE06-D3(BJ)": 2.68}, "dipole_e_Å": 0.03}, {"state": "the path's end", "is": "a minimum", "energy_eV": -0.74, "lengths_Å": {"Br129–H130": 1.94, "W107–Br129": 2.73, "O125–H130": 1.05}, "stiff_vibrations_per_cm": [2313], "bonded_neighbours_Å": {"W107": "O95 1.76, O121 1.87, O101 1.88, O123 1.92, O105 1.93, Br129 2.73", "O125": "H130 1.05, W118 1.80", "Br129": "W107 2.73", "H130": "O125 1.05"}, "bader_charges_e": {"W107": 3.12, "O125": -1.03, "Br129": -0.52, "H130": 0.59, "sum over the atoms from the gas": 0.07}, "gap_eV": {"r²SCAN+rVV10": 1.05, "HSE06-D3(BJ)": 1.7}, "dipole_e_Å": -0.15}]}, "structures": {"about": "Positions in Å of the reacting groups and the atoms that hold them, with the vacuum along +z. The minima and saddles are r²SCAN+rVV10's. The slab is periodic in its plane, so two bonded atoms may be printed a cell apart.", "the path's start": "O95 9.08 6.10 17.77; O101 10.88 7.31 19.51; O105 10.59 4.68 19.64; W107 9.42 6.17 19.48; W118 12.11 8.71 20.10; O121 8.27 7.58 19.95; O123 8.04 4.98 20.11; O125 11.98 8.31 21.77; Br129 9.86 6.29 22.40; H130 10.95 7.31 22.23", "the path's end": "O95 9.12 6.11 17.78; O101 10.91 7.32 19.46; O105 10.59 4.67 19.60; W107 9.41 6.18 19.51; W118 12.13 8.70 19.98; O121 8.27 7.62 19.90; O123 8.01 4.98 20.06; O125 11.97 8.27 21.72; Br129 9.84 6.27 22.21; H130 11.27 7.58 22.06"}, "run_times": ["search for the step's paths with the learned potential PET-MAD and D3(BJ) (130 atoms): 1,881 s on 16 vCPUs (Intel Xeon).", "starts for a second search with the learned potential PET-MAD and D3(BJ) (130 atoms): 700 s on 8 vCPUs (AMD EPYC).", "searches for saddles and their ends with a learned potential, and not DFT (130 atoms): 22 s on one shared H100.", "single points on a second search's paths with the learned potential PET-MAD and D3(BJ) (130 atoms): 160 s on 4 vCPUs (AMD EPYC).", "r²SCAN+rVV10 relaxation, with the learned potential PET-MAD choosing the steps, 9 runs (128 to 130 atoms): 163 to 1,044 s each on 16 vCPUs (AMD EPYC, Intel Xeon).", "r²SCAN+rVV10 single point, with a search for lower electronic states, 13 runs (128 to 130 atoms): 206 to 625 s each on 16 vCPUs (AMD EPYC, AMD EPYC 9R45, Intel Xeon, Intel Xeon Platinum 8488C).", "r²SCAN+rVV10 relaxation of a molecule in the DFT code, with the learned potential PET-MAD choosing the steps (2 atoms): 13 s on 8 vCPUs (AMD EPYC).", "r²SCAN+rVV10 single point of a molecule in the DFT code, with a search for lower electronic states (2 atoms): 16 s on 8 vCPUs (AMD EPYC).", "r²SCAN+rVV10 search for saddles and their ends in the DFT code, with the learned potential PET-MAD choosing the steps, 2 runs (130 atoms): 7,318 to 7,458 s each on 16 vCPUs (AMD EPYC, Intel Xeon).", "search for the lowest product with the learned potential PET-MAD and D3(BJ) (130 atoms): 477 s on 16 vCPUs (AMD EPYC).", "rev-vdW-DF2 single point of a molecule in the DFT code, with a search for lower electronic states (2 atoms): 11 s on 8 vCPUs (AMD EPYC).", "RPBE single point of a molecule in the DFT code, with a search for lower electronic states (2 atoms): 6 s on 8 vCPUs (AMD EPYC).", "HSE06-D3(BJ) single point of a molecule in the DFT code, with a search for lower electronic states (2 atoms): 13 s on 8 vCPUs (AMD EPYC).", "rev-vdW-DF2 single point, with a search for lower electronic states (128 atoms): 211 s on 16 vCPUs (AMD EPYC).", "RPBE single point, with a search for lower electronic states (128 atoms): 202 s on 16 vCPUs (Intel Xeon).", "HSE06-D3(BJ) single point, with a search for lower electronic states (128 atoms): 42 s on one H100.", "rev-vdW-DF2 single points on 2 structures in the DFT code, with a search for lower electronic states, 2 runs (130 atoms): 444 to 554 s each on 16 vCPUs (Intel Xeon).", "RPBE single points on 2 structures in the DFT code, with a search for lower electronic states, 2 runs (130 atoms): 452 to 682 s each on 16 vCPUs (Intel Xeon).", "HSE06-D3(BJ) single points on 2 structures in the DFT code, with a search for lower electronic states, 2 runs (130 atoms): 65 to 78 s each on one H100.", "r²SCAN+rVV10 force constants by finite differences in the DFT code, 5 runs (128 to 130 atoms): 1,098 to 3,049 s each on 16 vCPUs (AMD EPYC, Intel Xeon).", "r²SCAN+rVV10 force constants by finite differences in the DFT code (2 atoms): 20 s on 8 vCPUs (AMD EPYC)."]}